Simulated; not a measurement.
{"formula": "TaNb12Ir3", "space_group": "Pmmm", "property": "relaxed structure and formation energy", "method": {"name": "r²SCAN", "program": "dft", "known_error": "On alloys and other crystals with few anions or none in our tests, it missed measured formation enthalpies by 0.05 eV per atom and volumes by 1.5% on average. Its competing phases and elements may have used any of our builds. Put on one zero, their energies agreed within 0.13 meV per atom in nine of ten, but about one magnetic run in fifty ended in another state."}, "notes": ["A learned potential took the relaxation's first steps, and DFT finished it. No distortion of lower symmetry was looked for, except any that an order of spins or orbitals brings, so the crystal may be unstable against one.", "The values with spin–orbit coupling rest on a further run, with no atom moved. All the others leave it out.", "The hull is built from a list of measured and predicted phases of these elements, in the same method. Most of those were relaxed by a learned potential and then loosely by DFT, which in a few left the potential's cell as it was.", "In our tests the cohesive energies of 22 transition metals missed by 0.4 eV per atom on average, and a compound carries its elements' errors in proportion.", "The states at the Fermi level are averaged over about 0.1 eV.", "A label such as Nb1 counts that element's sites, in the structure's order.", "The formation energy is relative to bcc Ta, bcc Nb and fcc Ir.", "Our list of phases has no other structure of this formula, so none was compared."], "structure": {"cell": {"a": 5.167, "b": 5.179, "c": 10.39}, "sites": [["Ta", "1a", 0, 0, 0], ["Nb", "2k", 0.2532, 0.5, 0], ["Nb", "2l", 0.25, 0.5, 0.5], ["Nb", "2s", 0.5, 0, 0.131], ["Nb", "2s", 0.5, 0, 0.379], ["Nb", "4u", 0, 0.2512, 0.2521], ["Ir", "1c", 0, 0, 0.5], ["Ir", "2t", 0.5, 0.5, 0.2528]], "relaxed_in": "r²SCAN", "before_relaxation": {"source": "a guess, made by putting other elements into another crystal's structure, and relaxing or resizing it with learned potentials", "space_group": "Pmmm", "cell": {"a": 5.173, "b": 5.179, "c": 10.371}, "sites": [["Ta", "1a", 0, 0, 0], ["Nb", "2k", 0.2487, 0.5, 0], ["Nb", "2l", 0.2516, 0.5, 0.5], ["Nb", "2s", 0.5, 0, 0.1283], ["Nb", "2s", 0.5, 0, 0.3779], ["Nb", "4u", 0, 0.2506, 0.2535], ["Ir", "1c", 0, 0, 0.5], ["Ir", "2t", 0.5, 0.5, 0.2501]]}}, "values": {"formation_energy_eV_per_atom": -0.366, "energy_above_hull_meV_per_atom": 6, "cohesive_energy_eV_per_atom": 7.02, "band_gap_eV": 0.0, "states_at_fermi_level_per_eV_per_atom": 0.71, "unenhanced_sommerfeld_coefficient_mJ_per_K2_per_mol_of_atoms": 1.68, "density_g_per_cm3": 11.18, "volume_Å3_per_atom": 17.38, "magnetic_order": "none", "formation_energy_with_spin_orbit_eV_per_atom": -0.375, "band_gap_with_spin_orbit_eV": 0.0, "states_at_fermi_level_with_spin_orbit_per_eV_per_atom": 0.72, "dimensions_of_bonding": 3, "is_polar": false, "nearest_neighbours_Å": {"Nb–Nb": 2.51, "Nb–Ir": 2.87, "Ta–Nb": 2.9}, "neighbours": {"Ta": "12 Nb (4 at 2.90 and 8 at 2.92 Å) [icosahedron]", "Nb1 and Nb3": "10 Nb (2 at 2.55 to 2.72 and 8 at 3.15 to 3.20 Å), 2 Ta at 2.90 to 2.92 Å and 2 Ir at 2.88 to 2.92 Å", "Nb2 and Nb4": "10 Nb (2 at 2.51 to 2.58 and 8 at 3.15 to 3.18 Å) and 4 Ir at 2.87 to 2.90 Å", "Nb5": "10 Nb (2 at 2.58 to 2.60 and 8 at 3.15 to 3.20 Å), 3 Ir at 2.89 Å and 1 Ta at 2.92 Å", "Ir1 and Ir2": "12 Nb at 2.87 to 2.92 Å [icosahedron]"}, "lowest_mixture_of_other_formulas": [{"formula": "TaNb5Ir2", "space_group": "P-4m2", "share_of_atoms": 0.5, "formation_energy_eV_per_atom": -0.497, "structure_is_from": "OQMD"}, {"formula": "Nb15Ir", "space_group": "Pm-3m", "share_of_atoms": 0.333, "formation_energy_eV_per_atom": -0.126, "structure_is_from": "our own calculations"}, {"formula": "Nb3Ir", "space_group": "Pm-3n", "share_of_atoms": 0.167, "formation_energy_eV_per_atom": -0.487, "structure_is_from": "the Materials Project"}], "energy_above_that_mixture_meV_per_atom": 6}, "notes_on_the_results": {"notes": ["The relaxed crystal is itself among the listed phases, one built by analogy with a form of TaNb₁₂In₃.", "No lower state came from starting with parallel spins."]}, "run_times": {"relaxation_and_ground_state": ["The learned potential PET-MAD, first guess at the structure, which DFT may not use (16 atoms): 11 s on 4 vCPUs (AMD EPYC).", "r²SCAN single point, 2 runs (16 atoms): 17 s (144 k-points, light settings) and 25 s (48 k-points, spin-polarised) on 4 vCPUs (AMD EPYC).", "r²SCAN single point, 3 runs (16 atoms): from 12 s (144 k-points, spin-polarised, light settings) to 16 s (320 k-points) on 16 vCPUs (AMD EPYC), summing to 41 s.", "r²SCAN relaxation (16 atoms, 144 k-points, 5 steps): 15 s on 16 vCPUs (AMD EPYC).", "r²SCAN single point with band energies (16 atoms, 180 k-points, bands at 170 k-points): 20 s on 16 vCPUs (AMD EPYC).", "r²SCAN single point with density of states (16 atoms, 64 k-points, 512-point k-mesh for the density of states): 20 s on 16 vCPUs (AMD EPYC).", "r²SCAN+SOC single point with density of states (16 atoms, 64 k-points, 512-point k-mesh for the density of states): 43 s on 16 vCPUs (AMD EPYC).", "Together these used 41 vCPU-minutes."]}}